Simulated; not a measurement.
{"formula": "RbAcCr2O8", "space_group": "P-3m1", "property": "relaxed structure and formation energy", "method": {"name": "r²SCAN", "program": "dft", "known_error": "On oxides and halides in our tests, it missed measured formation enthalpies by 0.07 eV per atom and volumes by 1% on average."}, "notes": ["A learned potential took the relaxation's first steps, and DFT finished it. No distortion of lower symmetry was looked for, except any that an order of spins or orbitals brings, so the crystal may be unstable against one.", "The values with spin–orbit coupling rest on a further run, with no atom moved. All the others leave it out.", "The hull is built from a list of measured and predicted phases of these elements, in the same method. Most of those were relaxed by a learned potential and then loosely by DFT, which in a few left the potential's cell as it was.", "In our tests the cohesive energies of 22 transition metals missed by 0.4 eV per atom on average, and a compound carries its elements' errors in proportion.", "A label such as O1 counts that element's sites, in the structure's order.", "Our list of phases has no other structure of this formula, so none was compared.", "Actinium has no stable isotope, so this crystal is radioactive.", "In a chromate or an alkali metal's vanadate, the gap in r²SCAN can be too wide, as four were by 15 to 23% in our tests."], "values": {"formation_energy_eV_per_atom": -2.385, "energy_above_hull_meV_per_atom": 20, "cohesive_energy_eV_per_atom": 5.22, "band_gap_eV": 3.18, "gap_is_direct": true, "least_direct_gap_eV": 3.18, "density_g_per_cm3": 3.67, "volume_Å3_per_atom": 20.5, "magnetic_order": "none", "formation_energy_with_spin_orbit_eV_per_atom": -2.385, "band_gap_with_spin_orbit_eV": 3.12, "least_direct_gap_with_spin_orbit_eV": 3.12, "dimensions_of_bonding": 3, "is_polar": false, "nearest_neighbours_Å": {"Cr–O": 1.59, "Ac–O": 2.48, "Rb–O": 3.05}, "neighbours": {"Rb": "12 O (6 at 3.05 and 6 at 3.43 Å)", "Cr": "4 O (1 at 1.59 and 3 at 1.66 Å) [CrO₄ tetrahedron]", "Ac": "6 O at 2.48 Å [AcO₆ octahedron, angles 81 to 99°]", "O1": "1 Cr at 1.59 Å and 3 Rb at 3.43 Å", "O2": "1 Cr at 1.66 Å, 1 Ac at 2.48 Å and 1 Rb at 3.05 Å"}, "shortest_distances_of_other_pairs_Å": {"Rb–Cr": 3.89}, "lowest_mixture_of_other_formulas": [{"formula": "Ac2Cr3O12", "space_group": "Fddd", "share_of_atoms": 0.708, "formation_energy_eV_per_atom": -2.511, "structure_is_by_analogy": true}, {"formula": "Rb2CrO4", "space_group": "Pnma", "share_of_atoms": 0.292, "formation_energy_eV_per_atom": -2.148, "structure_is_from": "the Materials Project"}], "energy_above_that_mixture_meV_per_atom": 20}, "structure": {"cell": {"a": 5.917, "c": 8.115}, "sites": [["Rb", "1a", 0, 0, 0], ["Cr", "2d", "1/3", "2/3", 0.2297], ["Ac", "1b", 0, 0, 0.5], ["O", "2d", "1/3", "2/3", 0.0334], ["O", "6i", 0.1811, 0.8189, 0.2982]], "relaxed_in": "r²SCAN", "before_relaxation": {"source": "a calculated one from the Alexandria database", "space_group": "P-3m1", "cell": {"a": 5.982, "c": 8.351}, "sites": [["Rb", "1a", 0, 0, 0], ["Cr", "2d", "1/3", "2/3", 0.2389], ["Ac", "1b", 0, 0, 0.5], ["O", "2d", "1/3", "2/3", 0.0448], ["O", "6i", 0.1803, 0.8197, 0.3059]]}}, "notes_on_the_results": {"notes": ["Through its 4 O, Cr shares corners with 3 Ac. Through its 6 O, Ac shares corners with 6 Cr. That count leaves out Rb.", "The formation energy is relative to bcc Rb, antiferromagnetic bcc Cr, fcc Ac and O₂ molecules.", "No moments survive from a start with parallel spins.", "The band gap is direct, at Γ."]}, "run_times": {"relaxation_and_ground_state": ["The learned potential PET-OMat, first guess at the structure, which DFT may not use (12 atoms): 9 s on 4 vCPUs (AMD EPYC).", "r²SCAN single point, 3 runs (12 atoms): from 11 s (36 k-points) to 24 s (36 k-points, spin-polarised) on 4 vCPUs (Intel Xeon), summing to 55 s.", "r²SCAN relaxation (12 atoms, 36 k-points, 6 steps): 40 s on 4 vCPUs (Intel Xeon).", "r²SCAN single point with band energies, 2 runs (12 atoms, 36 k-points): 16 s (bands at 33 k-points) and 17 s (bands at 46 k-points) on 4 vCPUs (Intel Xeon).", "r²SCAN+SOC single point with band energies (12 atoms, 36 k-points, bands at 7 k-points): 16 s on 16 vCPUs (AMD EPYC).", "Together these used 13 vCPU-minutes."]}}